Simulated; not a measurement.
{"formula": "Sc3IrC4", "space_group": "Immm", "property": "plasma frequency and Fermi velocity", "method": {"name": "r²SCAN", "program": "The DFT code and BoltzTraP2 26.3.1", "known_error": "In our tests on 28 metals, its plasma frequencies missed the measured ones by 13% in the median and were mostly too high, most of all in the magnets Fe and FeSn, at 1.7 and 2.6 times the measured."}, "notes": ["BoltzTraP2 interpolated the bands from 408 irreducible k-points. The sums over the Fermi surface are at 300 K, without spin–orbit coupling. The plasma frequency is Drude's, unscreened. All electrons are taken to have one mean free path λ, which isn't calculated. Correlations that make electrons heavier are left out.", "The remaining notes are on the crystal's structure and ground state.", "A measured crystal that otherwise matches it is reported with a distortion to a lower symmetry, which the calculated one lacks."], "values": {"plasma_frequency_eV": 3.64, "rms_fermi_velocity_1e5_m_per_s": 4.56, "resistivity_times_mean_free_path_1e-16_ohm_m2": 18.3, "lowest_plasma_frequency_eV": 1.61, "highest_plasma_frequency_eV": 4.65, "resistivity_times_mean_free_path_along_best_axis_1e-16_ohm_m2": 10.4, "resistivity_times_mean_free_path_along_worst_axis_1e-16_ohm_m2": 75.4}, "structure": {"cell": {"a": 3.447, "b": 4.432, "c": 12.188}, "sites": [["Sc", "2a", 0, 0, 0], ["Sc", "4j", 0.5, 0, 0.3094], ["Ir", "2c", 0.5, 0.5, 0], ["C", "8l", 0, 0.3364, 0.3722]], "relaxed_in": "r²SCAN", "starting_structure": "a calculated one from the Materials Project"}, "ground_state": {"method": "r²SCAN", "program": "dft", "energy_above_hull_meV_per_atom": 0, "magnetic_order": "none"}, "notes_on_the_results": {"notes": ["The plasma frequency is 4.65 eV along b, 3.95 along a and 1.61 along c, with a root mean square of 3.64.", "The resistivity times λ is 10.4 × 10⁻¹⁶ Ω m² along b, 18.3 along a and 75.4 along c, with a harmonic mean of 18.3."]}, "run_times": {"this_property": ["r²SCAN single point with band energies (8 atoms, 480 k-points, bands at 145 k-points): 11 s on 4 vCPUs (AMD EPYC).", "r²SCAN single point with band energies, 2 runs (8 atoms, 480 k-points): 5 s (bands at 408 k-points) and 5 s (bands at 320 k-points) on 16 vCPUs (AMD EPYC).", "BoltzTraP2, band interpolation and Boltzmann transport, 2 runs (8 atoms, 3 bands): 3 s (145 irreducible k-points) and 5 s (408 irreducible k-points) on 4 vCPUs (Intel Xeon).", "Together these used 3.9 vCPU-minutes."]}}